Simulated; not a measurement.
{"formula": "LiCa2NpO6", "space_group": "R3", "property": "refractive index and optical absorption", "method": {"name": "r²SCAN with spin–orbit coupling, by independent particles, with the shift that would give HSE06's gap without the coupling, and without excitons, local fields or phonons", "program": "dft", "known_error": "In our tests it missed 15 measured gaps of compounds of Tl, Pb or Bi by 0.4 eV on average, mostly too low, and eight refractive indices were 4% too high."}, "notes": ["Each transition is smeared by 0.1 eV, which limits how well an onset is placed.", "The remaining notes are on the crystal's structure and ground state.", "Where empty 5f levels set the gap, that in r²SCAN can be far narrower than a hybrid functional's, and we haven't tested it against measurement.", "With spin–orbit coupling a gap in r²SCAN is usually too narrow, so it needn't be nearer the real one than the gap without."], "caution": "Some of these results are doubtful; see the notes after them.", "structure": {"cell": {"a": 5.679, "c": 14.103}, "sites": [["Li", "3a", 0, 0, 0], ["Ca", "3a", 0, 0, 0.2245], ["Ca", "3a", 0, 0, 0.7351], ["Np", "3a", 0, 0, 0.5102], ["O", "9b", 0.0304, 0.6194, 0.2628], ["O", "9b", 0.0688, 0.337, 0.1029]], "relaxed_in": "r²SCAN", "starting_structure": "a calculated one from the Alexandria database"}, "values": {"refractive_index_at_long_wavelengths": 2.01, "electronic_permittivity": 4.04, "refractive_index_at_589_nm": 2.08, "refractive_index_at_589_nm_by_polarisation": {"across c": 2.09, "along c": 2.05}, "birefringence_at_long_wavelengths": 0.04, "birefringence_at_589_nm": 0.047, "abbe_number": 17, "onset_of_direct_absorption_at_1_per_μm_eV": 2.86, "onset_above_band_gap_eV": 0.01, "onset_of_direct_absorption_at_10_per_μm_eV": 4.29, "direct_absorption_at_589_nm_per_μm": 0, "efficiency_of_an_ideal_solar_cell_0.5_μm_thick_by_direct_absorption_percent": 5.2}, "ground_state": {"method": "r²SCAN", "program": "dft", "energy_above_hull_meV_per_atom": 81, "magnetic_order": "none"}, "notes_on_the_results": {"notes": ["Every transition is moved up by 1.76 eV, which without the coupling would make the least direct gap 3.13 eV, as in HSE06. The coupling narrows r²SCAN's least direct gap by 0.27 eV, to 1.10 eV, which the shift makes 2.86 eV. It narrows r²SCAN's band gap by 0.28 eV, and the same change turns the 3.13 eV in HSE06 into 2.85 eV.", "The polarisations' onsets lie close together: their spread, from where one reaches 1 per μm to where all do, is 0.02 eV.", "Up to 10 eV, the mean ε₂, smoothed by 0.1 eV, has 8 peaks, of which the lowest in energy and the most prominent are 0.36 at 3.1 eV, 5.8 at 5.1 eV, 7.3 at 7.7 eV and 4.4 at 9.1 eV.", "Sunlight (AM1.5G) offers 2.8 mA/cm² above the band gap of 2.85 eV, of which a film 500 nm thick on a mirror, with no reflection at its front, absorbs 2.2. With only the radiative loss of a perfect absorber with that gap, a film's efficiency would be 5.2%. That is as uncertain as the absorption near the edge.", "Without the coupling, by the same functional and shift, absorption would reach 1 per μm at 3.37 eV, which is 0.24 eV above its band gap of 3.13 eV; the index at 589 nm would be 2.08; the Abbe number would be 21.4; a film's efficiency would be 1.9%.", "With an empty 5f shell, the real absorption can begin far under HSE06's gap. UO₃'s begins about 1 eV under it (Wei et al., Chem. Sci. 16, 6744, 2025), and uranyl salts absorb from 2.5 eV (Skrodzki et al., Sci. Rep. 8, 11629, 2018), though our HSE06 gives UO₂F₂ a gap of 5.0 eV. The shift exceeds the unshifted direct gap with the coupling, so the strength of the absorption near the edge is uncertain. r²SCAN misplaces the f levels of Np, so the transitions from or to them are unreliable."]}, "run_times": {"this_property": ["HSE06 single point with band energies (10 atoms, 5×5×5 k-mesh, bands at 4 k-points): 73 s on 16 vCPUs (Intel Xeon).", "r²SCAN+SOC single point with band energies (10 atoms, 4×4×4 k-mesh, with a search for the band edges over many further k-points): 81 s on 16 vCPUs (Intel Xeon).", "r²SCAN+SOC single point with independent-particle optics (10 atoms, 5×5×5 k-mesh, 20×20×20 k-mesh for the optics, 104 empty bands): 22 min on 32 vCPUs (Intel Xeon).", "r²SCAN single point with independent-particle optics (10 atoms, 5×5×5 k-mesh, 20×20×20 k-mesh for the optics, 52 empty bands): 3.3 min on 16 vCPUs (AMD EPYC).", "r²SCAN single point with independent-particle optics (10 atoms, 5×5×5 k-mesh, 52 empty bands, k·p interpolation between the k-points): 6.6 min on 4 vCPUs (Intel Xeon).", "Together these used 14 vCPU-hours."]}}